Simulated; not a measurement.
{"formula": "La2Pd6Ga", "space_group": "R-3m", "property": "relaxed structure and formation energy", "method": {"name": "r²SCAN", "program": "dft", "known_error": "On alloys and other crystals with few anions or none in our tests, it missed measured formation enthalpies by 0.05 eV per atom and volumes by 1.5% on average. Its competing phases and elements may have used any of our builds. Put on one zero, their energies agreed within 0.13 meV per atom in nine of ten, but about one magnetic run in fifty ended in another state."}, "notes": ["A learned potential took the relaxation's first steps, and DFT finished it. No distortion of lower symmetry was looked for, except any that an order of spins or orbitals brings, so the crystal may be unstable against one.", "The hull is built from a list of measured and predicted phases of these elements, in the same method. Most of those were relaxed by a learned potential and then loosely by DFT, which in a few left the potential's cell as it was.", "In our tests the cohesive energies of 22 transition metals missed by 0.4 eV per atom on average, and a compound carries its elements' errors in proportion.", "The states at the Fermi level are averaged over about 0.1 eV.", "The formation energy is relative to double hcp La, fcc Pd (ferromagnetic in r²SCAN, unlike the real metal; the moments lower that metal by about 10 meV per Pd atom) and α-Ga."], "caution": "Some of these results are doubtful; see the notes after them.", "values": {"formation_energy_eV_per_atom": -0.867, "energy_above_hull_meV_per_atom": 0, "cohesive_energy_eV_per_atom": 4.79, "band_gap_eV": 0.0, "states_at_fermi_level_per_eV_per_atom": 0.35, "unenhanced_sommerfeld_coefficient_mJ_per_K2_per_mol_of_atoms": 0.82, "density_g_per_cm3": 9.53, "volume_Å3_per_atom": 19.08, "magnetic_order": "none", "dimensions_of_bonding": 3, "is_polar": false, "nearest_neighbours_Å": {"Pd–Ga": 2.49, "La–Pd": 2.97}, "neighbours": {"La": "12 Pd (6 at 2.97, 3 at 3.34 and 3 at 3.42 Å)", "Pd": "1 Ga at 2.49 Å, 6 Pd (2 at 2.79, 2 at 2.82 and 2 at 2.99 Å) and 4 La (2 at 2.97, 1 at 3.34 and 1 at 3.42 Å)", "Ga": "6 Pd at 2.49 Å"}, "shortest_distances_of_other_pairs_Å": {"La–Ga": 3.57}, "lowest_mixture_of_other_formulas": [{"formula": "La4Pd12Ga", "space_group": "Im-3m", "share_of_atoms": 0.63, "formation_energy_eV_per_atom": -0.866, "structure_is_by_analogy": true}, {"formula": "LaPd4Ga", "space_group": "Cmmm", "share_of_atoms": 0.222, "formation_energy_eV_per_atom": -0.835, "structure_is_by_analogy": true}, {"formula": "LaPd2Ga", "space_group": "Pnma", "share_of_atoms": 0.148, "formation_energy_eV_per_atom": -0.898, "structure_is_from": "the Materials Project"}], "energy_above_that_mixture_meV_per_atom": -3}, "structure": {"cell": {"a": 5.818, "c": 17.574}, "sites": [["La", "6c", 0, 0, 0.2647], ["Pd", "18h", 0.1618, 0.8382, 0.5644], ["Ga", "3a", 0, 0, 0]], "relaxed_in": "r²SCAN", "before_relaxation": {"source": "a guess, made by putting other elements into another crystal's structure, and relaxing or resizing it with learned potentials", "space_group": "R-3m", "cell": {"a": 5.817, "c": 17.647}, "sites": [["La", "6c", 0, 0, 0.264], ["Pd", "18h", 0.1621, 0.8379, 0.5647], ["Ga", "3a", 0, 0, 0]]}}, "notes_on_the_results": {"notes": ["Learned potentials relaxed some other structures of this formula and put them higher, and DFT didn't calculate them, so one may still be lower. The nearest is in space group P-3m1, and is estimated to lie about 20 meV per atom higher.", "The relaxed crystal is itself among the listed phases, one built by analogy with a form of La₂Pd₆Be.", "No lower state came from starting with parallel spins."]}, "run_times": {"relaxation_and_ground_state": ["The learned potential PET-MAD, first guess at the structure, which DFT may not use (9 atoms): 17 s on 4 vCPUs (AMD EPYC).", "r²SCAN single point, 5 runs (9 atoms): from 9 s (200 k-points, light settings) to 19 s (675 k-points) on 4 vCPUs (AMD EPYC), summing to 63 s.", "r²SCAN relaxation (9 atoms, 245 k-points, 5 steps): 9 s on 16 vCPUs (AMD EPYC).", "r²SCAN single point with band energies (9 atoms, 320 k-points, bands at 165 k-points): 15 s on 16 vCPUs (AMD EPYC).", "Together these used 12 vCPU-minutes."]}}